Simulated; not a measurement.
{"subject": "Diffusion of Ge in place of Al, with one Al vacancy, along the Σ3 (112)[1-10] symmetric tilt boundary of RhAl (CsCl type)", "series": ["Vacancies, alone or with a guest, diffusing along the Σ3 (112)[1-10] symmetric tilt boundary of RhAl (CsCl type), in which the moving element changes", "Diffusion of Ge in place of Al, with one Al vacancy, along grain boundaries of RhAl (CsCl type), in which the boundary changes"], "method": "Plane-wave PAW r²SCAN, at a cutoff of 450 eV, with no spin–orbit coupling, zero-point energy, tunnelling or entropy. The periodic cell has 192 sites and one defect, 9.9 Å from its images. Its size is fixed, as are the atoms at its second boundary, 14.8 Å away. The perfect crystal's cell has 128 sites, and meshes that are about as dense. A learned potential proposed the defect's forms and the hops between them, some of several atoms at once, within about 4.5 Å of the boundary. An optimiser of ours then relaxed on r²SCAN's forces the forms that might be lowest, and the forms and saddles of the lowest routes, aiming at 0.03 eV/Å, on 4 k-points and with a Gaussian smearing of 0.25 eV. Those runs had no spin. It passed by those of the host's hops that the potential, corrected by the case's DFT results, put about 0.3 eV or more under their route's top. Hops in which atoms pass from site to site in a ring round the cell, or that take an antisite about half its width from the rest of the defect, were left out. Each relaxed hop was traced from end to end, in steps that move no atom by more than about 1 Å, so a short one may have no points but its ends and its top. No frequencies were calculated. Each energy is a single point on 22 k-points, with a search for lower electronic states, extrapolated from a smearing of 0.15 eV. There the program solves a few k-points and interpolates to the rest, and the search's trials take a coarser mesh. The other methods are such single points on r²SCAN's deciding structures, on 22 k-points, scaled to their own volume of RhAl: PBEsol (360 eV, lengths × 0.9977) and RPBE (360 eV, lengths × 1.0142). Lengths, charges and moments are r²SCAN's. A route is a chain of hops that carries Ge on without end, at least partly along the named direction, and its migration barrier is its highest point over that defect's lowest form. A guest and its vacancy or extra atom travel together, within about half the cell's width, so routes on which they part are left out. Of the host's atoms only Al was sent from site to site, so forms and routes with antisites weren't sought, though any that turned up count. They could raise or lower the barrier. Each migration barrier counts from the lowest state in its own cell, so where the boundary binds the mover it can have a higher one than the crystal and still carry more.", "known_errors": "In random cases without a gap, a second search, twice as hard and on another potential, changed the easiest direction's value by 0.03 eV on average (2% of the mean value), and by over 0.1 eV in 4 of 32, and the other direction's by 0.02 eV on average (1% of the mean value), and by over 0.1 eV in 3 of 32. In tests, mostly of metals' grain boundaries, a new search in a cell of about twice the area changed the easiest direction's value by 0.15 eV on average (8% of the mean value), and by over 0.1 eV in 7 of 12, and the other direction's by 0.13 eV on average (6% of the mean value), and by over 0.1 eV in 3 of 11. One ordered boundary or interface at 0 K isn't a real one, which is more disordered and has many routes. ", "lab_check": "Too few measurements could be compared to pass or fail our migration barriers in conducting compounds. The mean error of r²SCAN was 1.56 eV for 3 loosely measured activation energies of guests in films of TiN (205% of their size, with all of ours too high). Such measurements disagree widely, and a film may have open gaps between its grains.", "clean_boundary": {"method": "r²SCAN", "crystal": "CsCl type", "sigma": 3, "disorientation_deg": 60.0, "energy_J_m2": 0.646, "excess_volume_A": 0.18, "work_of_separation_J_m2": 3.93, "roomiest_hole_radius_A": 1.9, "roomiest_hole_radius_in_the_bulk_A": 1.67, "repeat_in_coincidence_cells": 1, "found_by": "A search of 1,212 trials on interatomic potentials, ranked by the learned PET-MAD, varied the grains' slide, the boundary's number of atoms and its repeat, at the crystal's composition. r²SCAN relaxed the lowest candidates, and this is the lowest of those that ended soundly, or the simplest that ties with it."}, "in_the_perfect_crystal": [{"defect": "Ge in place of Al, with one Al vacancy", "searched": {"PET-MAD": {"starts": 20, "forms": 4, "paths": 5}, "r²SCAN": {"forms": 2, "paths": 2}}, "forms": [{"form": "A", "Ge": {"neighbours_A": {"Rh": [2.52, 2.52, 2.52, 2.52, 2.61, 2.61, 2.61, 2.61], "Al": [3.0, 3.0, 3.0, 3.0, 3.1]}, "next_atom_beyond_those_A": 4.11, "Voronoi_volume_A3": 13.4, "from_the_nearest_Al_site_A": 0.09, "Bader_charge_e": 0.38}, "emptiest_Al_site_before_it_was_emptied": {"neighbours_A": {"Rh": [2.58, 2.58, 2.58, 2.58, 2.58, 2.58, 2.58, 2.58], "Al": [2.98, 2.98, 2.98, 2.98, 2.98, 2.98]}, "next_atom_beyond_those_A": 4.21, "Voronoi_volume_A3": 13.2}, "nearest_atom_to_that_site_now_A": 2.58, "Ge_to_that_A": 2.89, "over_the_lowest_form_eV": {"r²SCAN": 0.0}}, {"form": "B", "Ge": {"neighbours_A": {"Rh": [2.54, 2.54, 2.56, 2.56, 2.57, 2.57, 2.58, 2.58], "Al": [3.0, 3.0, 3.0, 3.0, 3.03, 3.03]}, "next_atom_beyond_those_A": 4.19, "Voronoi_volume_A3": 13.1, "from_the_nearest_Al_site_A": 0.02, "Bader_charge_e": 0.39}, "emptiest_Al_site_before_it_was_emptied": {"neighbours_A": {"Rh": [2.58, 2.58, 2.58, 2.58, 2.58, 2.58, 2.58, 2.58], "Al": [2.98, 2.98, 2.98, 2.98, 2.98, 2.98]}, "next_atom_beyond_those_A": 4.21, "Voronoi_volume_A3": 13.2}, "nearest_atom_to_that_site_now_A": 2.59, "Ge_to_that_A": 4.19, "over_the_lowest_form_eV": {"r²SCAN": 0.3}}], "main_hops": [{"hop": 1, "between_forms": ["A", "A"], "atoms_that_move_A": [["Ge", 2.79]], "Ge_at_the_top": {"neighbours_A": {"Rh": [2.28, 2.28, 2.28, 2.28]}, "next_atom_beyond_those_A": 3.32, "Voronoi_volume_A3": 16.9, "Bader_charge_e": 0.66}, "top_over_its_two_ends_eV": {"r²SCAN": [1.78, 1.78]}, "top_over_the_lowest_form_eV": {"r²SCAN": 1.78}}, {"hop": 2, "between_forms": ["A", "B"], "atoms_that_move_A": [["Al", 2.87]], "Al_at_the_top": {"neighbours_A": {"Rh": [2.28, 2.28, 2.3, 2.3]}, "next_atom_beyond_those_A": 3.26, "Voronoi_volume_A3": 16.9, "Bader_charge_e": 2.04}, "top_over_its_two_ends_eV": {"r²SCAN": [2.36, 2.06]}, "top_over_the_lowest_form_eV": {"r²SCAN": 2.36}}], "lowest_route_in_any_direction": {"hops_in_a_repeat": 5, "repeat_A": 2.98, "highest_hop": 2, "migration_barrier_eV": {"r²SCAN": 2.36, "PBEsol": 2.28, "RPBE": 2.07}}}], "at_the_boundary": [{"defect": "Ge in place of Al, with one Al vacancy", "searched": {"PET-MAD": {"starts": 76, "forms": 49, "paths": 100}, "r²SCAN": {"forms": 12, "paths": 7, "further_tops_looked_at": 3}}, "forms": [{"form": "A", "Ge": {"height_A": 0.88, "neighbours_A": {"Rh": [2.49, 2.49, 2.56, 2.58, 2.76, 2.76, 2.98], "Al": [2.9, 2.9]}, "next_atom_beyond_those_A": 3.16, "Voronoi_volume_A3": 16.3, "from_the_nearest_Al_site_A": 0.46, "Bader_charge_e": 0.32}, "emptiest_Al_site_before_it_was_emptied": {"height_A": 1.34, "neighbours_A": {"Rh": [2.56, 2.56, 2.56, 2.57, 2.6, 2.64, 2.64], "Al": [2.68, 2.93, 2.93, 2.96, 3.03, 3.03]}, "next_atom_beyond_those_A": 3.73, "Voronoi_volume_A3": 13.7}, "nearest_atom_to_that_site_now_A": 2.22, "Ge_to_that_A": 2.22, "over_the_lowest_form_eV": {"r²SCAN": 0.0}}, {"form": "B", "Ge": {"height_A": 0.05, "neighbours_A": {"Rh": [2.57, 2.57, 2.58, 2.63, 2.64, 2.66, 2.67, 2.69], "Al": [2.94, 3.04, 3.04, 3.1, 3.1]}, "next_atom_beyond_those_A": 4.11, "Voronoi_volume_A3": 14.4, "from_the_nearest_Al_site_A": 0.06, "Bader_charge_e": 0.28}, "emptiest_Al_site_before_it_was_emptied": {"height_A": 1.34, "neighbours_A": {"Rh": [2.56, 2.56, 2.56, 2.57, 2.6, 2.64, 2.64], "Al": [2.68, 2.93, 2.93, 2.96, 3.03, 3.03]}, "next_atom_beyond_those_A": 3.73, "Voronoi_volume_A3": 13.7}, "nearest_atom_to_that_site_now_A": 2.39, "Ge_to_that_A": 2.98, "over_the_lowest_form_eV": {"r²SCAN": 0.08}}, {"form": "C", "Ge": {"height_A": 0.09, "neighbours_A": {"Rh": [2.51, 2.58, 2.58, 2.58, 2.61, 2.68, 2.69, 2.72], "Al": [3.06, 3.07, 3.11, 3.11, 3.11]}, "next_atom_beyond_those_A": 4.12, "Voronoi_volume_A3": 14.4, "from_the_nearest_Al_site_A": 0.11, "Bader_charge_e": 0.31}, "emptiest_Al_site_before_it_was_emptied": {"height_A": 2.48, "neighbours_A": {"Rh": [2.53, 2.53, 2.57, 2.59, 2.62, 2.62, 2.62, 2.62], "Al": [2.93, 2.93, 2.99, 2.99, 3.01, 3.03]}, "next_atom_beyond_those_A": 4.21, "Voronoi_volume_A3": 13.3}, "nearest_atom_to_that_site_now_A": 2.52, "Ge_to_that_A": 2.92, "over_the_lowest_form_eV": {"r²SCAN": 0.33}}, {"form": "D", "Ge": {"height_A": 1.28, "neighbours_A": {"Rh": [2.54, 2.54, 2.57, 2.57, 2.6, 2.62, 2.63], "Al": [2.62, 2.96, 3.02, 3.06, 3.07]}, "next_atom_beyond_those_A": 3.69, "Voronoi_volume_A3": 14.1, "from_the_nearest_Al_site_A": 0.09, "Bader_charge_e": 0.15}, "emptiest_Al_site_before_it_was_emptied": {"height_A": 0.0, "neighbours_A": {"Rh": [2.57, 2.59, 2.65, 2.65, 2.66, 2.66, 2.66, 2.66], "Al": [3.03, 3.03, 3.03, 3.03, 3.03, 3.03]}, "next_atom_beyond_those_A": 4.21, "Voronoi_volume_A3": 14.2}, "nearest_atom_to_that_site_now_A": 2.59, "Ge_to_that_A": 2.95, "over_the_lowest_form_eV": {"r²SCAN": 0.59}}, {"form": "E", "Ge": {"height_A": 0.03, "neighbours_A": {"Rh": [2.55, 2.55, 2.6, 2.64, 2.65, 2.65, 2.67, 2.67], "Al": [3.05, 3.05, 3.06, 3.06, 3.06, 3.09]}, "next_atom_beyond_those_A": 4.22, "Voronoi_volume_A3": 14.1, "from_the_nearest_Al_site_A": 0.03, "Bader_charge_e": 0.31}, "emptiest_Al_site_before_it_was_emptied": {"height_A": 2.48, "neighbours_A": {"Rh": [2.53, 2.53, 2.57, 2.59, 2.62, 2.62, 2.62, 2.62], "Al": [2.93, 2.93, 2.99, 2.99, 3.01, 3.03]}, "next_atom_beyond_those_A": 4.21, "Voronoi_volume_A3": 13.3}, "nearest_atom_to_that_site_now_A": 2.52, "Ge_to_that_A": 4.21, "over_the_lowest_form_eV": {"r²SCAN": 0.6}}, {"form": "F", "Ge": {"height_A": 2.45, "neighbours_A": {"Rh": [2.48, 2.49, 2.54, 2.54, 2.6, 2.61, 2.61, 2.62], "Al": [2.97, 2.97, 3.04, 3.04, 3.05, 3.1]}, "next_atom_beyond_those_A": 4.19, "Voronoi_volume_A3": 13.1, "from_the_nearest_Al_site_A": 0.05, "Bader_charge_e": 0.41}, "emptiest_Al_site_before_it_was_emptied": {"height_A": 2.48, "neighbours_A": {"Rh": [2.53, 2.53, 2.57, 2.59, 2.62, 2.62, 2.62, 2.62], "Al": [2.93, 2.93, 2.99, 2.99, 3.01, 3.03]}, "next_atom_beyond_those_A": 4.21, "Voronoi_volume_A3": 13.3}, "nearest_atom_to_that_site_now_A": 2.53, "Ge_to_that_A": 4.93, "over_the_lowest_form_eV": {"r²SCAN": 0.78}}, {"form": "G", "Ge": {"height_A": 2.37, "neighbours_A": {"Rh": [2.48, 2.48, 2.54, 2.55, 2.58, 2.66, 2.66, 2.68], "Al": [2.96, 2.96, 3.04, 3.04, 3.15]}, "next_atom_beyond_those_A": 4.12, "Voronoi_volume_A3": 13.6, "from_the_nearest_Al_site_A": 0.11, "Bader_charge_e": 0.37}, "emptiest_Al_site_before_it_was_emptied": {"height_A": 0.0, "neighbours_A": {"Rh": [2.57, 2.59, 2.65, 2.65, 2.66, 2.66, 2.66, 2.66], "Al": [3.03, 3.03, 3.03, 3.03, 3.03, 3.03]}, "next_atom_beyond_those_A": 4.21, "Voronoi_volume_A3": 14.2}, "nearest_atom_to_that_site_now_A": 2.61, "Ge_to_that_A": 2.93, "over_the_lowest_form_eV": {"r²SCAN": 0.81}}], "main_hops": [{"hop": 1, "between_forms": ["B", "D"], "atoms_that_move_A": [["Ge", 2.9]], "Ge_at_the_top": {"height_A": 0.61, "neighbours_A": {"Rh": [2.31, 2.39, 2.43, 2.61], "Al": [2.43]}, "next_atom_beyond_those_A": 3.01, "Voronoi_volume_A3": 17.1, "Bader_charge_e": 0.13}, "top_over_its_two_ends_eV": {"r²SCAN": [1.4, 0.89]}, "top_over_the_lowest_form_eV": {"r²SCAN": 1.48}}, {"hop": 2, "between_forms": ["C", "G"], "atoms_that_move_A": [["Ge", 2.82]], "Ge_at_the_top": {"height_A": 1.33, "neighbours_A": {"Rh": [2.29, 2.3, 2.3, 2.37]}, "next_atom_beyond_those_A": 3.09, "Voronoi_volume_A3": 17.4, "Bader_charge_e": 0.56}, "top_over_its_two_ends_eV": {"r²SCAN": [1.49, 1.01]}, "top_over_the_lowest_form_eV": {"r²SCAN": 1.82}}, {"hop": 3, "between_forms": ["B", "E"], "atoms_that_move_A": [["Al", 2.79]], "Al_at_the_top": {"height_A": 1.75, "neighbours_A": {"Rh": [2.29, 2.33, 2.35, 2.35]}, "next_atom_beyond_those_A": 3.21, "Voronoi_volume_A3": 17.4, "Bader_charge_e": 1.99}, "top_over_its_two_ends_eV": {"r²SCAN": [1.91, 1.39]}, "top_over_the_lowest_form_eV": {"r²SCAN": 1.99}}, {"hop": 4, "between_forms": ["one that isn't listed", "one that isn't listed"], "atoms_that_move_A": [["Al", 2.92]], "Al_at_the_top": {"height_A": 1.25, "neighbours_A": {"Rh": [2.31, 2.32, 2.34, 2.37]}, "next_atom_beyond_those_A": 3.07, "Voronoi_volume_A3": 17.7, "Bader_charge_e": 1.99}, "top_over_the_lowest_form_eV": {"r²SCAN": 2.48}}, {"hop": 5, "between_forms": ["F", "G"], "atoms_that_move_A": [["Al", 2.9]], "Al_at_the_top": {"height_A": 1.23, "neighbours_A": {"Rh": [2.31, 2.32, 2.32, 2.36]}, "next_atom_beyond_those_A": 3.16, "Voronoi_volume_A3": 17.7, "Bader_charge_e": 1.99}, "top_over_its_two_ends_eV": {"r²SCAN": [1.72, 1.69]}, "top_over_the_lowest_form_eV": {"r²SCAN": 2.49}}], "lowest_route_along_[1-10]": {"hops_in_a_repeat": 6, "repeat_A": {"[1-10]": 4.21, "[11-1]": 0.0}, "highest_hop": 3, "migration_barrier_eV": {"r²SCAN": 1.99, "PBEsol": 1.93, "RPBE": 1.75}}, "lowest_route_along_[11-1]": {"hops_in_a_repeat": 12, "repeat_A": {"[1-10]": 0.0, "[11-1]": 5.16}, "highest_hop": 5, "migration_barrier_eV": {"r²SCAN": 2.49, "PBEsol": 2.46, "RPBE": 2.22}}}], "result": {"in the perfect crystal": {"migration_barrier_eV": {"r²SCAN": 2.36, "PBEsol": 2.28, "RPBE": 2.07}}, "along [1-10]": {"migration_barrier_eV": {"r²SCAN": 1.99, "PBEsol": 1.93, "RPBE": 1.75}}, "along [11-1]": {"migration_barrier_eV": {"r²SCAN": 2.49, "PBEsol": 2.46, "RPBE": 2.22}}, "segregation_energy_eV_negative_if_bound": {"r²SCAN": -0.13, "PBEsol": -0.12, "RPBE": -0.12}, "easiest_top_over_the_lowest_state_in_the_perfect_crystal_eV": {"r²SCAN": 1.86, "PBEsol": 1.8, "RPBE": 1.62}, "easiest_direction_less_the_perfect_crystal_eV": {"r²SCAN": -0.37, "PBEsol": -0.35, "RPBE": -0.32}, "agreement": "The methods agree on the sign. In r²SCAN, PBEsol and RPBE the migration barrier is lower along the boundary. They span 0.05 eV, or 14% of the largest.", "with_the_segregation_energy_counted": {"about": "That difference plus the segregation energy is the change in the activation energy of the flux that this defect carries, while it's dilute and in equilibrium with the perfect crystal. A strongly bound one soon fills its sites, and then gains less. Another defect may carry more.", "easiest_direction_less_the_perfect_crystal_eV": {"r²SCAN": -0.5, "PBEsol": -0.47, "RPBE": -0.45}, "agreement": "The methods agree on the sign. In r²SCAN, PBEsol and RPBE that flux has a lower activation energy along the boundary. They span 0.05 eV, or 10% of the largest."}, "log10_rates": {"about": "The common logarithm of (kT/h) exp(−E/kT), per second, with that migration barrier as E. The prefactor is assumed, and entropies and correlation are left out, so it may be off by a few powers of ten. It's for a defect that is already there.", "at_100_C": {"easiest direction": {"r²SCAN": -14.0, "PBEsol": -13.2, "RPBE": -10.7, "spread": 3.3}, "perfect crystal": {"r²SCAN": -19.0, "PBEsol": -17.9, "RPBE": -15.1, "spread": 3.9}}, "at_400_C": {"easiest direction": {"r²SCAN": -1.8, "PBEsol": -1.3, "RPBE": 0.0, "spread": 1.8}, "perfect crystal": {"r²SCAN": -4.5, "PBEsol": -3.9, "RPBE": -2.4, "spread": 2.1}}}}, "structures": {"of": "Ge in place of Al, with one Al vacancy, at the boundary, relaxed in r²SCAN", "cell_A": [[8.4246, 5.159, 0.0], [-8.4246, 5.159, 0.0], [0.0, 0.0, 29.5467]], "boundary_at_z_A": 14.77, "symbols": "Rh Rh Rh Rh Rh Rh Rh Rh Rh Rh Rh Rh Al Al Al Al Al Al Al Al Al Al Al Al Rh Rh Rh Rh Rh Rh Rh Rh Rh Rh Rh Rh Rh Rh Rh Rh Rh Rh Rh Rh Rh Rh Rh Rh Rh Rh Rh Rh Rh Rh Rh Rh Rh Rh Rh Rh Rh Rh Rh Rh Rh Rh Rh Rh Rh Rh Rh Rh Rh Rh Rh Rh Rh Rh Rh Rh Rh Rh Rh Rh Rh Rh Rh Rh Rh Rh Rh Rh Rh Rh Rh Rh Rh Rh Rh Rh Rh Rh Rh Rh Rh Rh Rh Rh Al Al Al Al Al Al Al Al Al Al Al Al Al Al Al Al Al Al Al Al Al Al Al Al Al Al Al Al Al Al Al Al Al Al Al Al Al Al Al Al Al Al Al Al Al Al Al Al Al Al Al Al Al Al Al Al Al Al Al Al Al Al Al Al Al Al Al Al Al Al Al Al Al Al Al Al Al Al Al Al Al Al Ge", "lowest_form_A": [[-2.11, 7.79, 0.0], [-4.21, 9.49, 1.37], [-4.21, 9.49, 28.17], [2.11, 2.63, 0.0], [0.0, 4.33, 1.37], [0.0, 4.33, 28.17], [2.11, 7.79, 0.0], [0.0, 9.49, 1.37], [0.0, 9.49, 28.17], [6.32, 7.79, 0.0], [4.21, 9.49, 1.37], [4.21, 9.49, 28.17], [-2.11, 5.2, 0.0], [-4.21, 6.93, 1.34], [-4.21, 6.93, 28.21], [2.11, 0.04, 0.0], [0.0, 1.77, 1.34], [0.0, 1.77, 28.21], [2.11, 5.2, 0.0], [0.0, 6.93, 1.34], [0.0, 6.93, 28.21], [6.32, 5.2, 0.0], [4.21, 6.93, 1.34], [4.21, 6.93, 28.21], [-2.11, 6.05, 2.51], [-4.21, 7.75, 3.78], [-2.1, 9.46, 4.96], [-4.21, 6.01, 6.19], [-2.1, 7.73, 7.4], [-4.21, 9.45, 8.61], [-2.09, 6.0, 9.83], [-4.21, 7.72, 11.03], [-2.13, 9.4, 12.29], [-4.2, 6.02, 13.4], [-2.04, 7.68, 14.74], [-4.2, 6.01, 16.13], [-2.09, 9.45, 17.28], [-4.21, 7.74, 18.53], [-2.09, 6.01, 19.72], [-4.21, 9.48, 20.94], [-2.1, 7.75, 22.15], [-4.21, 6.03, 23.36], [-2.1, 9.48, 24.59], [-4.21, 7.76, 25.77], [-2.11, 6.06, 27.03], [2.11, 0.89, 2.51], [0.0, 2.59, 3.78], [2.11, 4.3, 4.96], [0.0, 0.85, 6.18], [2.11, 2.57, 7.4], [0.01, 4.29, 8.61], [2.1, 0.84, 9.83], [0.0, 2.56, 11.01], [2.14, 4.24, 12.29], [0.0, 0.82, 13.4], [2.05, 2.52, 14.74], [0.02, 0.87, 16.14], [2.11, 4.3, 17.28], [0.0, 2.57, 18.54], [2.1, 0.86, 19.72], [0.01, 4.3, 20.94], [2.11, 2.59, 22.15], [0.0, 0.87, 23.36], [2.11, 4.32, 24.59], [0.0, 2.6, 25.77], [2.11, 0.9, 27.03], [2.11, 6.05, 2.51], [0.0, 7.75, 3.78], [2.11, 9.46, 4.96], [0.0, 6.01, 6.18], [2.11, 7.73, 7.4], [0.0, 9.45, 8.61], [2.12, 6.0, 9.83], [0.01, 7.71, 11.01], [2.12, 9.42, 12.27], [0.02, 5.98, 13.4], [2.1, 7.7, 14.77], [-0.01, 6.02, 16.14], [2.1, 9.45, 17.28], [0.01, 7.73, 18.54], [2.12, 6.02, 19.73], [-0.0, 9.46, 20.94], [2.11, 7.75, 22.16], [0.0, 6.03, 23.36], [2.11, 9.48, 24.58], [0.0, 7.76, 25.77], [2.11, 6.06, 27.03], [6.32, 6.05, 2.51], [4.21, 7.75, 3.78], [6.32, 9.46, 4.96], [4.22, 6.01, 6.18], [6.32, 7.73, 7.4], [4.22, 9.45, 8.61], [6.32, 6.0, 9.83], [4.22, 7.71, 11.02], [6.32, 9.42, 12.27], [4.22, 5.92, 13.43], [6.34, 7.7, 14.77], [4.22, 6.06, 16.14], [6.33, 9.45, 17.28], [4.22, 7.74, 18.55], [6.32, 6.02, 19.73], [4.22, 9.47, 20.94], [6.32, 7.75, 22.16], [4.22, 6.03, 23.37], [6.32, 9.48, 24.59], [4.21, 7.76, 25.77], [6.32, 6.06, 27.03], [-2.11, 8.62, 2.48], [-4.21, 5.17, 3.73], [-2.1, 6.88, 4.95], [-4.21, 8.6, 6.18], [-2.1, 5.15, 7.4], [-4.21, 6.87, 8.63], [-2.11, 8.58, 9.85], [-4.21, 10.28, 11.05], [-2.09, 6.84, 12.28], [-2.07, 10.28, 14.83], [-2.14, 6.92, 17.23], [-4.21, 10.28, 18.44], [-2.11, 8.6, 19.7], [-4.21, 6.89, 20.9], [-2.1, 5.17, 22.14], [-4.21, 8.61, 23.36], [-2.1, 6.89, 24.59], [-4.21, 5.18, 25.81], [-2.11, 8.62, 27.06], [2.11, 3.46, 2.48], [0.0, 0.01, 3.73], [2.11, 1.72, 4.95], [0.0, 3.44, 6.18], [2.11, -0.01, 7.4], [0.0, 1.7, 8.61], [2.12, 3.42, 9.85], [0.02, 5.12, 11.06], [2.1, 1.69, 12.28], [0.0, 3.39, 13.44], [2.09, 5.13, 14.83], [0.01, 3.42, 16.12], [2.15, 1.76, 17.23], [0.03, 5.15, 18.48], [2.12, 3.44, 19.7], [0.0, 1.72, 20.94], [2.11, 0.01, 22.14], [0.0, 3.45, 23.36], [2.11, 1.73, 24.59], [0.0, 0.02, 25.82], [2.11, 3.46, 27.06], [2.11, 8.62, 2.48], [0.0, 5.17, 3.73], [2.11, 6.88, 4.95], [0.0, 8.6, 6.18], [2.11, 5.15, 7.4], [0.0, 6.86, 8.61], [2.11, 8.58, 9.84], [-0.01, 10.28, 11.06], [2.12, 6.84, 12.31], [0.01, 8.55, 13.44], [2.12, 10.28, 14.78], [0.0, 8.58, 16.12], [2.12, 6.88, 17.25], [-0.02, 10.31, 18.48], [2.11, 8.6, 19.71], [0.01, 6.88, 20.94], [2.11, 5.17, 22.15], [0.0, 8.61, 23.36], [2.11, 6.89, 24.6], [0.0, 5.18, 25.82], [2.11, 8.62, 27.06], [6.32, 8.62, 2.48], [4.21, 5.17, 3.73], [6.32, 6.88, 4.95], [4.22, 8.6, 6.18], [6.32, 5.15, 7.4], [4.22, 6.87, 8.61], [6.32, 8.58, 9.84], [4.22, 10.3, 11.06], [6.32, 6.84, 12.31], [4.22, 8.53, 13.45], [6.32, 10.28, 14.78], [4.22, 8.59, 16.12], [6.32, 6.87, 17.25], [4.22, 10.33, 18.48], [6.33, 8.6, 19.71], [4.22, 6.88, 20.94], [6.32, 5.17, 22.15], [4.22, 8.62, 23.36], [6.32, 6.89, 24.6], [4.21, 5.18, 25.82], [6.32, 8.62, 27.06], [-4.21, 8.55, 13.89]], "top_of_the_easiest_route_A": [[-2.11, 7.79, 0.0], [-4.21, 9.49, 1.37], [-4.21, 9.49, 28.17], [2.11, 2.63, 0.0], [0.0, 4.33, 1.37], [0.0, 4.33, 28.17], [2.11, 7.79, 0.0], [0.0, 9.49, 1.37], [0.0, 9.49, 28.17], [6.32, 7.79, 0.0], [4.21, 9.49, 1.37], [4.21, 9.49, 28.17], [-2.11, 5.2, 0.0], [-4.21, 6.93, 1.34], [-4.21, 6.93, 28.21], [2.11, 0.04, 0.0], [0.0, 1.77, 1.34], [0.0, 1.77, 28.21], [2.11, 5.2, 0.0], [0.0, 6.93, 1.34], [0.0, 6.93, 28.21], [6.32, 5.2, 0.0], [4.21, 6.93, 1.34], [4.21, 6.93, 28.21], [-2.11, 6.05, 2.51], [-4.21, 7.75, 3.77], [-2.11, 9.47, 4.95], [-4.22, 6.01, 6.17], [-2.11, 7.74, 7.38], [-4.21, 9.46, 8.58], [-2.11, 5.99, 9.81], [-4.26, 7.72, 10.92], [-2.05, 9.54, 12.24], [-4.35, 5.72, 13.5], [-1.9, 7.74, 14.95], [-4.17, 6.04, 16.18], [-2.1, 9.45, 17.29], [-4.19, 7.75, 18.54], [-2.09, 6.02, 19.74], [-4.2, 9.47, 20.95], [-2.09, 7.75, 22.16], [-4.2, 6.03, 23.37], [-2.1, 9.48, 24.59], [-4.21, 7.75, 25.77], [-2.1, 6.06, 27.04], [2.1, 0.89, 2.51], [-0.0, 2.59, 3.77], [2.1, 4.31, 4.95], [-0.0, 0.86, 6.17], [2.11, 2.57, 7.38], [0.0, 4.29, 8.6], [2.1, 0.83, 9.81], [0.0, 2.56, 10.99], [2.1, 4.27, 12.25], [0.01, 0.86, 13.39], [2.04, 2.52, 14.8], [-0.01, 0.84, 16.16], [2.14, 4.27, 17.27], [0.02, 2.58, 18.55], [2.12, 0.86, 19.73], [0.02, 4.31, 20.95], [2.12, 2.59, 22.16], [0.01, 0.87, 23.37], [2.11, 4.32, 24.59], [0.0, 2.6, 25.77], [2.11, 0.9, 27.04], [2.1, 6.05, 2.51], [-0.0, 7.75, 3.77], [2.1, 9.47, 4.95], [-0.0, 6.01, 6.18], [2.1, 7.73, 7.38], [-0.01, 9.45, 8.58], [2.1, 5.99, 9.8], [-0.0, 7.71, 10.99], [2.08, 9.39, 12.24], [-0.01, 6.0, 13.43], [2.13, 7.69, 14.78], [0.04, 6.0, 16.17], [2.14, 9.45, 17.3], [0.02, 7.74, 18.57], [2.13, 6.02, 19.73], [0.01, 9.47, 20.96], [2.12, 7.75, 22.16], [0.01, 6.03, 23.37], [2.11, 9.48, 24.59], [0.0, 7.75, 25.77], [2.11, 6.06, 27.04], [6.32, 6.05, 2.51], [4.21, 7.75, 3.77], [6.32, 9.47, 4.96], [4.21, 6.02, 6.16], [6.32, 7.74, 7.38], [4.2, 9.44, 8.6], [6.32, 6.01, 9.8], [4.2, 7.7, 10.98], [6.31, 9.41, 12.28], [4.23, 5.98, 13.4], [6.35, 7.67, 14.78], [4.24, 5.99, 16.13], [6.34, 9.44, 17.28], [4.23, 7.74, 18.54], [6.33, 6.02, 19.73], [4.23, 9.47, 20.95], [6.33, 7.75, 22.16], [4.22, 6.03, 23.37], [6.33, 9.48, 24.59], [4.22, 7.76, 25.77], [6.32, 6.06, 27.04], [-2.11, 8.62, 2.48], [-4.21, 5.17, 3.73], [-2.11, 6.88, 4.95], [-4.21, 8.6, 6.17], [-2.11, 5.16, 7.42], [-4.2, 6.85, 8.59], [-2.11, 8.56, 9.86], [-4.22, 10.27, 11.07], [-3.21, 7.65, 13.02], [-4.21, 8.56, 15.93], [-2.08, 6.87, 17.31], [-4.2, 10.31, 18.49], [-2.09, 8.61, 19.72], [-4.2, 6.89, 20.94], [-2.09, 5.17, 22.16], [-4.2, 8.61, 23.37], [-2.1, 6.89, 24.6], [-4.21, 5.18, 25.82], [-2.1, 8.62, 27.07], [2.11, 3.46, 2.48], [-0.0, 0.02, 3.73], [2.1, 1.72, 4.95], [-0.0, 3.44, 6.18], [2.1, -0.01, 7.39], [-0.0, 1.7, 8.6], [2.09, 3.44, 9.83], [-0.02, 5.16, 11.08], [2.15, 1.72, 12.32], [0.01, 3.41, 13.42], [2.09, 5.11, 14.72], [0.02, 3.42, 16.1], [2.13, 1.72, 17.25], [0.03, 5.15, 18.5], [2.13, 3.45, 19.71], [0.02, 1.72, 20.95], [2.12, 0.01, 22.16], [0.01, 3.45, 23.37], [2.11, 1.73, 24.6], [0.0, 0.02, 25.82], [2.11, 3.46, 27.07], [2.1, 8.62, 2.48], [-0.0, 5.17, 3.73], [2.1, 6.88, 4.94], [-0.0, 8.6, 6.17], [2.1, 5.15, 7.39], [-0.01, 6.86, 8.61], [2.08, 8.57, 9.83], [0.02, 10.29, 11.03], [2.09, 6.83, 12.28], [0.01, 8.51, 13.4], [2.03, 10.27, 14.8], [0.1, 8.57, 16.15], [2.14, 6.86, 17.25], [0.01, 10.31, 18.51], [2.12, 8.6, 19.73], [0.02, 6.88, 20.96], [2.12, 5.17, 22.16], [0.01, 8.61, 23.37], [2.11, 6.89, 24.6], [0.01, 5.18, 25.82], [2.11, 8.62, 27.07], [6.32, 8.62, 2.48], [4.21, 5.18, 3.72], [6.32, 6.88, 4.94], [4.21, 8.6, 6.18], [6.31, 5.15, 7.38], [4.21, 6.86, 8.59], [6.32, 8.6, 9.84], [4.24, 10.3, 11.06], [6.32, 6.91, 12.25], [4.22, 8.42, 13.4], [6.34, 10.31, 14.74], [4.24, 8.59, 16.08], [6.32, 6.89, 17.29], [4.24, 10.32, 18.51], [6.34, 8.61, 19.72], [4.23, 6.88, 20.95], [6.33, 5.17, 22.16], [4.22, 8.61, 23.37], [6.33, 6.89, 24.6], [4.22, 5.18, 25.82], [6.32, 8.62, 27.07], [-2.1, 10.29, 14.75]]}, "run_times": ["search for forms and paths on the learned potential PET-MAD (191 atoms): 854 s on 16 vCPUs (AMD EPYC 9755).", "r²SCAN relaxations of forms, paths and saddles in the DFT code, 9 runs (191 atoms): 18 to 74 s each on one H100.", "force constants on the learned potential PET-MAD, from which DFT's optimiser starts, 8 runs (191 atoms): 61 to 293 s each on 8 vCPUs (AMD EPYC 9755).", "search for forms and paths on the learned potential PET-MAD, 8 runs (127 to 191 atoms): 1 to 139 s each on 8 vCPUs (AMD EPYC 9755).", "r²SCAN single point, with a search for lower electronic states, in the DFT code, 16 runs (127 to 191 atoms): 30 to 61 s each on one H100.", "PBEsol stresses of the perfect crystal, for its lattice, in the DFT code (2 atoms): 10 s on 16 vCPUs (AMD EPYC).", "PBEsol single point, with a search for lower electronic states, in the DFT code, 6 runs (127 to 191 atoms): 22 to 38 s each on one H100.", "RPBE stresses of the perfect crystal, for its lattice, in the DFT code (2 atoms): 8 s on 16 vCPUs (AMD EPYC).", "RPBE single point, with a search for lower electronic states, in the DFT code, 6 runs (127 to 191 atoms): 18 to 33 s each on one H100.", "r²SCAN single point, with a search for lower electronic states, in the DFT code, 2 runs (128 to 192 atoms): 207 to 923 s each on 16 vCPUs (AMD EPYC).", "PBEsol single point, with a search for lower electronic states, in the DFT code, 2 runs (128 to 192 atoms): 87 to 437 s each on 16 vCPUs (AMD EPYC).", "RPBE single point, with a search for lower electronic states, in the DFT code, 2 runs (128 to 192 atoms): 80 to 378 s each on 16 vCPUs (AMD EPYC).", "r²SCAN relaxations of forms, paths and saddles in the DFT code, 4 runs (127 atoms): 301 to 530 s each on 8 vCPUs (AMD EPYC 9755)."]}